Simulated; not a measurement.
{"formula": "La3CoGe", "space_group": "P2_1/m", "property": "relaxed structure and formation energy", "method": {"name": "r²SCAN", "program": "dft", "known_error": "On alloys and other crystals with few anions or none in our tests, it missed measured formation enthalpies by 0.05 eV per atom and volumes by 1.5% on average. Its competing phases and elements may have used any of our builds. Put on one zero, their energies agreed within 0.13 meV per atom in nine of ten, but about one magnetic run in fifty ended in another state."}, "notes": ["A learned potential took the relaxation's first steps, and DFT finished it. No distortion of lower symmetry was looked for, except any that an order of spins or orbitals brings, so the crystal may be unstable against one.", "The hull is built from a list of measured and predicted phases of these elements, in the same method. Most of those were relaxed by a learned potential and then loosely by DFT, which in a few left the potential's cell as it was.", "In our tests the cohesive energies of 22 transition metals missed by 0.4 eV per atom on average, and a compound carries its elements' errors in proportion.", "The states at the Fermi level are averaged over about 0.1 eV.", "A label such as La1 counts that element's sites, in the structure's order.", "The formation energy is relative to double hcp La, ferromagnetic fcc Co (lower in r²SCAN than its usual form) and diamond Ge.", "Our list of phases has no other structure of this formula, so none was compared.", "r²SCAN puts the magnetic metals Cr, Fe and Co too low in energy beside many of their compounds, so one that has been made can seem unstable, most of all where that element is among its competing phases. In our tests, the formation energies of CoSb, Co₂P, Zr₂Co, HfCo₂, FeGe, FeSi and Cr₃Si lay about 0.1 to 0.2 eV per atom above measured ones, but those of Pt's alloys with Cr or Fe (CrPt₃, FePt, FePt₃ and Fe₃Pt) lay about as far below."], "structure": {"cell": {"a": 5.64, "b": 7.011, "c": 7.15, "beta": 107.31}, "sites": [["La", "2e", 0.1168, 0.25, 0.1251], ["La", "4f", 0.3246, 0.0203, 0.7052], ["Co", "2e", 0.6811, 0.25, -0.0003], ["Ge", "2e", 0.8179, 0.25, 0.6896]], "relaxed_in": "r²SCAN", "before_relaxation": {"source": "a calculated one from the Alexandria database", "space_group": "P2_1/m", "cell": {"a": 5.665, "b": 7.011, "c": 7.094, "beta": 107.15}, "sites": [["La", "2e", 0.1275, 0.25, 0.1306], ["La", "4f", 0.3198, 0.0189, 0.7043], ["Co", "2e", 0.6574, 0.25, 0.0003], ["Ge", "2e", 0.8151, 0.25, 0.6952]]}}, "values": {"formation_energy_eV_per_atom": -0.392, "energy_above_hull_meV_per_atom": 105, "cohesive_energy_eV_per_atom": 4.47, "band_gap_eV": 0.0, "states_at_fermi_level_per_eV_per_atom": 0.88, "unenhanced_sommerfeld_coefficient_mJ_per_K2_per_mol_of_atoms": 2.07, "density_g_per_cm3": 6.75, "volume_Å3_per_atom": 26.99, "magnetic_order": "none", "dimensions_of_bonding": 3, "is_polar": false, "nearest_neighbours_Å": {"La–Co": 2.35, "Co–Ge": 2.56}, "neighbours": {"La1": "1 Co at 2.35 Å, 1 Ge at 3.07 Å (Co–La–Ge 54°) and 8 La at 3.57 to 3.98 Å [3 more Co at 3.55 to 3.87 Å]", "La2": "2 Co at 2.84 and 2.92 Å (89° apart), 8 La at 3.22 to 4.10 Å and 3 Ge (2 at 3.25 and 1 at 3.29 Å)", "Co": "5 La (1 at 2.35, 2 at 2.84 and 2 at 2.92 Å) and 1 Ge at 2.56 Å", "Ge": "1 Co at 2.56 Å and 7 La (1 at 3.07, 4 at 3.25 and 2 at 3.29 Å) [2 more La at 3.73 Å]"}, "lowest_mixture_of_other_formulas": [{"formula": "La5CoGe2", "space_group": "Pnma", "share_of_atoms": 0.8, "formation_energy_eV_per_atom": -0.605, "structure_is_from": "Alexandria"}, {"formula": "LaCo", "space_group": "P6_3/mmc", "share_of_atoms": 0.2, "formation_energy_eV_per_atom": -0.07, "structure_is_from": "our own calculations"}], "energy_above_that_mixture_meV_per_atom": 105}, "notes_on_the_results": {"notes": ["No lower state came from starting with parallel or opposed spins."]}, "run_times": {"relaxation_and_ground_state": ["The learned potential PET-OMat, first guess at the structure, which DFT may not use (10 atoms): 6 s on 4 vCPUs (Intel Xeon).", "r²SCAN single point, 4 runs (10 atoms): from 21 s (180 k-points, light settings) to 47 s (36 k-points, spin-polarised) on 4 vCPUs (Intel Xeon), summing to 2.1 min.", "r²SCAN single point, 16 runs: from 16 s (10 atoms, 160 k-points, spin-polarised, light settings) to 48 s (20 atoms, 90 k-points, spin-polarised, light settings) on 16 vCPUs, summing to 6.6 min.", "r²SCAN relaxation (10 atoms, 144 k-points, 7 steps): 24 s on 16 vCPUs (AMD EPYC).", "r²SCAN single point with band energies (10 atoms, 160 k-points, bands at 256 k-points): 46 s on 16 vCPUs (Intel Xeon).", "Together these used 2.2 vCPU-hours."]}}